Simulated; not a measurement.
{"step": "Ti(N(CH3)2)4* → Ti(N(CH3)2)3* + N(CH3)2*", "covered_by": "N(CH3)2*, 7 in the cell, or 3.9 a nm²", "face": "C54-TiSi₂(111)", "about": "Part of a network of reactions for the thermal atomic layer deposition of TiSi2 on itself. The slab was cut from the crystal at rev-vdW-DF2's lattice (a = 4.805, b = 8.267, c = 8.541 Å), and is 6.9 Å thick, with its lowest 42% of atoms held and Si outermost. In rev-vdW-DF2 it had the lowest surface energy of 26 endings of 9 low-index faces that aren't polar, each in its smallest cell, at chemical potentials midway between those of the film's equilibria with its two neighbouring solids. In rev-vdW-DF2's tests of this slab with Cl, CO and an adatom, a finer k-mesh than the energies' moved an energy of adsorption by up to 0.01 eV (1.1%), a wider cell (where the site was the same) by 0.006 eV (0.5%), and more held layers by 0.04 eV (3.5%), where the percentages are of those energies' mean size. The film is taken to be this form of the crystal, though it may grow in another, or be amorphous.", "method": "Plane-wave PAW DFT in our DFT code. rev-vdW-DF2 made the structures and vibrations, from starts that learned potentials proposed, and r²SCAN+rVV10, optB88-vdW and RPBE are single points on those structures. optB88-vdW is close kin to rev-vdW-DF2, so their agreement shows little. RPBE has no dispersion, so it binds large fragments too weakly, to the slab and to each other. A star marks what is adsorbed. Energies are electronic, with no zero-point energy unless they say so. PET-MAD ran with D3 dispersion. The slab is Ti32Si64, with its lowest 40 atoms held, in a cell of 1.82 nm² by 30 Å, with a dipole correction. Its k-mesh is 2×2 shifted for structures and 2×2 shifted for energies, which are extrapolated from a Gaussian smearing of 0.2 eV. Each energy had a search for lower electronic states. rev-vdW-DF2's also tested for a magnet, and the other methods have spin only where it found one. In a bond or a structure the slab's atoms are marked (s) and the layer's (l), and z is from the slab's highest atom under the layer alone. Atoms count as bonded within 1.22 times the sum of their covalent radii plus 0.1 Å, and hollows of different stacking aren't told apart. Wavenumbers are with the slab held still, so by the reduced mass the stretch of a bond to one of its atoms is too low, by up to about half where that atom is much the lighter. The layer is held still too, so the stretch of a heavy atom's bond to one of its light atoms can be several times too low. The layer's copies are spectators, and whatever the equation names is added to them. Every structure has that same count, which stay whole on the slab but are arranged anew, and its energy is taken against the layer alone, as its own search arranged it, which needn't be the lowest way. What is added can squeeze the spectators into the rest of a small cell, which can cost more than on a wide face at this coverage. Only a metal atom that is added, bare or in a complex, may bond to spectators, and not if one of its ligands is their like. Any other bond to one counts as another species, and so as another step. Whether such a layer would form, or last at a process's temperature, isn't tested here. Each reactant and product is at its lowest found, in a cell of its own with the whole layer. But Ti(N(CH3)2)4* was sought by landing the free molecule, so a lower form may lie behind a barrier. A path may pass through such a form, and the values still count from the given one.", "the_layer_alone_in_rev-vdW-DF2": {"copies_by_their_bonds": {"N to 1 Si and 1 Ti": 5, "N to 1 Si": 2}}, "search": "The learned potential PET-MAD began 18 scans and 40 guesses with the bonds half made, tried tops in 80 further arrangements of the spectators, and refined the lowest. A further search put DFT's top on the clean face among the spectators. DFT tried only the lowest few paths, and a lower one may exist. Moves between sites, of the spectators too, are taken to be faster than the step.", "known_errors": ["Against 15 barriers of small molecules on Ru, Rh, Ir and NiAl, derived from measurements (three are those of functionals that match molecular beams, one of them RPBE), the mean absolute error was 0.41 eV (46% of the mean size) in rev-vdW-DF2, 0.50 (55%) in r²SCAN+rVV10, 0.35 (39%) in optB88-vdW and 0.16 (18%) in RPBE. On average rev-vdW-DF2 put the 7 from the gas 0.56 eV (77%) too low, the 5 splittings on the surface 0.29 eV (31%) too low and the 3 recombinations 0.28 eV (22%) too high. In rev-vdW-DF2, 29 differences between them of over 0.2 eV (0.87 on average) were 58% off, and 86% had the right sign. So rev-vdW-DF2 missed our pass mark (0.2 eV and 25%, with differences under 50% off and 85% right in sign). RPBE met it. Trends between faces are barely tested. No measured case had a halogen, a precursor or a large ligand, or was on Mo or a silicide.", "In all 26 whole reactions that were checked against tabulated enthalpies (of metal halides, carbonyls and RuO₄), all four methods put the way from the gaseous precursor to the film too far uphill, by a mean 1.6 to 1.9 eV a molecule (47% to 57% of the mean size). Their spread doesn't show this error, and how it's shared among the steps is unknown.", "That check is of clean faces. Among spectators only two values were checked, water's binding among O on Ru and CO's barrier to burning among O on Rh (with 0.44 of a layer, against the measured 0.5), and the mean absolute error was 0.18 eV (20% of the mean size) in rev-vdW-DF2, 0.33 (37%) in r²SCAN+rVV10, 0.18 (21%) in optB88-vdW and 0.27 (30%) in RPBE. These are too few for a pass.", "A lower arrangement may exist. A fragment that is no step's reactant has seldom had such a start.", "Of 161 random states and tops on covered faces, a search twice as long from another seed found one lower by over 0.1 eV for 29 (18%), by 1.12 eV at most, and only a higher one for 25. It found one for 1 of the 2 that had none.", "In 14 random cases with no spin in the narrower cells, VASP's r²SCAN+rVV10 gave the saddles' heights over their two ends within 0.008 eV of this program's on average (1.0% of their mean size), and 0.04 eV at worst."], "outcome": "The top is a saddle that was converged on DFT's forces, with a negative curvature along its mode. DFT relaxations from its two sides gave the structures before and after it. Those could stop at 0.05 eV/Å, so either may be a shelf and no true minimum.", "top_above_the_reactants_eV": {"covered": {"rev-vdW-DF2": 2.36, "r²SCAN+rVV10": 2.34, "optB88-vdW": 2.32, "RPBE": 3.32, "range": "1.00 eV, 39% of their mean size (0.04 eV without RPBE)"}, "clean": {"rev-vdW-DF2": 0.31, "r²SCAN+rVV10": 0.35, "optB88-vdW": 0.31, "RPBE": 0.26}}, "top_above_the_free_molecule_eV": {"covered": {"rev-vdW-DF2": 1.77, "r²SCAN+rVV10": 1.71, "optB88-vdW": 1.46, "RPBE": 3.75, "range": "2.29 eV, 105% of their mean size (0.31 eV without RPBE)", "signs": "agree"}, "clean": {"rev-vdW-DF2": -1.55, "r²SCAN+rVV10": -1.68, "optB88-vdW": -1.68, "RPBE": 0.64}}, "rise_of_the_top_from_the_clean_face_eV": {"rev-vdW-DF2": 3.32, "r²SCAN+rVV10": 3.39, "optB88-vdW": 3.14, "RPBE": 3.11, "range": "0.28 eV, 9% of their mean size (0.25 eV without RPBE)", "signs": "agree"}, "rates": {"about": "By transition-state theory, at kT/h over the highest in free energy of the top and the two sides, with no tunnelling, diffusion or count of equivalent paths. Where two fragments meet, a constant is per site, and is to be multiplied by both coverages. The adsorbate's atoms vibrate harmonically on a rigid slab, with imaginary modes and those under 50 cm⁻¹ raised to that, which understates the entropy of what is loosely bound. They leave out the layer's own vibrations and the entropy of its arrangements. The products apart have no energy here, so no rise to them is counted.", "°C": [200, 300, 400], "forward": {"rev-vdW-DF2_zero_point_change_to_the_top_eV": 0.03, "rev-vdW-DF2_prefactor_over_the_top_at_300_°C_per_s": "5.8e+10", "log10_rate_constant_per_s": {"rev-vdW-DF2": [-14.7, -10.3, -7.2], "r²SCAN+rVV10": [-14.5, -10.1, -7.0], "optB88-vdW": [-14.2, -9.9, -6.8], "RPBE": [-24.9, -18.7, -14.4], "range": [10.7, 8.8, 7.6], "range_without_RPBE": [0.5, 0.4, 0.4]}}, "from_the_gas": {"about": "Of an ideal gas that is trapped at every collision, and then either leaves or takes this step, on 15 sites a nm². It assumes a free way to where the path begins, which may be a ready hole in the layer, so the real chance may be orders of magnitude lower.", "collisions_per_site_and_s_at_10_Pa": [5400.0, 4900.0, 4500.0], "log10_chance_per_collision_if_the_way_in_is_free": {"rev-vdW-DF2": [-27.5, -23.9, -21.4], "r²SCAN+rVV10": [-26.8, -23.4, -20.9], "optB88-vdW": [-24.2, -21.2, -19.1], "RPBE": [-48.5, -41.3, -36.2], "range": [24.3, 20.1, 17.1], "range_without_RPBE": [3.3, 2.7, 2.3]}}}, "in_rev-vdW-DF2": {"apart": {"Ti(N(CH3)2)4*": "it lies clear of the slab"}, "along_the_path": {"before": {"eV_against_the_top_on_the_structures_mesh": -2.32, "parting_Ti1–N6_Å": 1.91, "bonded": "it lies clear of the slab"}, "top": {"eV_against_the_top_on_the_structures_mesh": 0.0, "parting_Ti1–N6_Å": 3.28, "bonded": "N to 1 Si"}, "after": {"eV_against_the_top_on_the_structures_mesh": -0.62, "parting_Ti1–N6_Å": 4.73, "bonded": "N to 1 Si"}}, "at_the_top": {"bonds_to_the_slab_Å": {"N6–Si(s)": [1.88]}, "own_bonds_Å": {"C2–N6": 1.47, "N6–C7": 1.47, "Ti1–N15": 1.91, "C11–N15": 1.45, "N15–C16": 1.45, "Ti1–N24": 1.91, "C20–N24": 1.45, "N24–C25": 1.45, "Ti1–N33": 1.92, "C29–N33": 1.46, "N33–C34": 1.45}, "bader_charge_e": -0.45, "bader_charges_e": {"Ti1": 1.76, "C2": 0.3, "N6": -1.31, "C7": 0.3, "C11": 0.36, "N15": -1.13, "C16": 0.33, "C20": 0.33, "N24": -1.13, "C25": 0.35, "C29": 0.33, "N33": -1.14, "C34": 0.35}, "work_function_eV": {"the_layer_alone": 3.21, "with_it": 2.68}, "moment_of_the_cell_μB": 0.55, "wavenumbers_cm-1": "90i 38 43 55 60 68 76 85 101 115 124 127 134 143 146 157 172 181 192 196 206 229 244 250 255 258 275 280 293 294 311 318 325 338 350 470 526 576 578 879 936 937 943 1013 1040 1042 1047 1055 1058 1059 1062 1102 1103 1106 1108 1121 1134 1140 1155 1175 1235 1237 1239 1366 1384 1389 1389 1391 1401 1401 1409 1410 1413 1417 1423 1426 1428 1434 1435 1438 1440 1442 1443 1456 1457 1459 1461 2845 2847 2851 2854 2855 2858 2865 2867 2879 2887 2895 2898 2903 2906 2912 2960 2967 2976 2988 3010 3015 3019 3022 3063", "to_the_nearest_spectators_Å": ["H4–H(l) 2.02", "H9–H(l) 2.16", "H3–H(l) 2.20"], "structure_Å": "Ti1 0.00 0.00 4.80; C2 0.96 1.53 2.08; H3 -0.08 1.77 1.80; H4 1.60 2.23 1.52; H5 1.10 1.74 3.16; N6 1.25 0.13 1.77; C7 2.55 -0.27 2.34; H8 2.59 -1.36 2.45; H9 3.41 0.02 1.71; H10 2.68 0.17 3.34; C11 -1.33 -2.54 5.95; H12 -1.98 -3.19 5.33; H13 -1.97 -1.82 6.48; H14 -0.84 -3.19 6.70; N15 -0.34 -1.84 5.14; C16 0.57 -2.74 4.47; H17 1.31 -2.17 3.87; H18 0.05 -3.43 3.77; H19 1.14 -3.37 5.19; C20 2.04 1.94 5.68; H21 1.32 2.58 5.16; H22 2.14 2.31 6.72; H23 3.02 2.07 5.18; N24 1.62 0.55 5.66; C25 2.60 -0.32 6.30; H26 2.78 -0.01 7.35; H27 3.57 -0.27 5.77; H28 2.25 -1.36 6.30; C29 -2.82 0.52 5.05; H30 -2.76 -0.46 4.55; H31 -3.47 1.17 4.43; H32 -3.33 0.37 6.02; N33 -1.50 1.11 5.23; C34 -1.58 2.37 5.94; H35 -2.20 3.10 5.39; H36 -2.04 2.23 6.94; H37 -0.58 2.80 6.09; Si(s) 1.22 -0.03 -0.10; H(l) 3.06 3.60 1.24; H(l) 3.81 2.10 2.15; H(l) -1.35 3.56 1.57"}}, "notes": ["Ti(N(CH3)2)4* is bound differently on the clean face (Ti to 2 Si and 1 Ti; N to 1 Si (×2)), so the two faces' values are of unlike states.", "The two faces' tops are bound in unlike ways, so their difference includes a change of path.", "In RPBE the reactant lies above the free molecule at this structure, so barriers and rates from that state mean little there."], "run_times": ["a search for a fragment's layers with the learned potential PET-MAD (222 atoms): 10,465 s on 16 vCPUs (Intel Xeon).", "anneals by molecular dynamics, and relaxations with a learned potential, and not DFT (159 atoms): 111 s on one shared H100.", "relaxations with a learned potential, and not DFT (159 atoms): 2 s on one shared H100.", "rev-vdW-DF2 relaxation of a slab in our DFT code, 5 runs (159 atoms): 265 to 715 s each on 16 vCPUs (AMD EPYC, Intel Xeon).", "rev-vdW-DF2 single point on a slab in our DFT code, with a search for lower electronic states, 4 runs (159 to 196 atoms): 45 to 530 s each on 16 vCPUs (AMD EPYC, Intel Xeon).", "a search for a fragment's poses with the learned potential PET-MAD (133 atoms): 2,240 s on 16 vCPUs (AMD EPYC).", "a search for a step's saddles with the learned potential PET-MAD, 3 runs (133 to 196 atoms): 1,702 to 8,369 s each on 16 vCPUs (AMD EPYC, Intel Xeon).", "a search for a fragment's poses among spectators with the learned potential PET-MAD (196 atoms): 2,805 s on 16 vCPUs (Intel Xeon).", "rev-vdW-DF2 search for a saddle and its ends in our DFT code, with the learned potential PET-MAD choosing the steps, 2 runs (196 atoms): 1,042 to 4,195 s each on 16 vCPUs (AMD EPYC, Intel Xeon).", "r²SCAN+rVV10 single point on a slab in our DFT code, with a search for lower electronic states, 2 runs (159 to 196 atoms): 150 to 418 s each on 16 vCPUs (AMD EPYC).", "optB88-vdW single point on a slab in our DFT code, with a search for lower electronic states, 2 runs (159 to 196 atoms): 100 to 476 s each on 16 vCPUs (Intel Xeon).", "RPBE single point on a slab in our DFT code, with a search for lower electronic states, 2 runs (159 to 196 atoms): 39 to 625 s each on 16 vCPUs (AMD EPYC, Intel Xeon).", "rev-vdW-DF2 force constants of an adsorbate by finite differences in our DFT code, 7 runs (196 atoms): 1,368 to 3,128 s each on 16 vCPUs (AMD EPYC, Intel Xeon)."]}